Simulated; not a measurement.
{"formula": "YNbO2(SeO3)2", "space_group": "Cmce", "property": "elastic stiffness", "method": {"name": "r²SCAN, from the stresses under small strains with the atoms relaxed, at 0 K", "program": "dft", "known_error": "In our tests of r²SCAN on semiconductors and insulators without moments, the bulk modulus was typically 6% from the measured one (167 crystals), and the shear modulus 4%, mostly too high (57)."}, "notes": ["The remaining notes are on the crystal's structure and ground state.", "The gap in r²SCAN is typically 20 to 30% too narrow, by our tests."], "caution": "Some of these results are doubtful; see the notes after them.", "values": {"bulk_modulus_GPa": null, "shear_modulus_GPa": null, "young_modulus_GPa": null, "poisson_ratio": null, "elastically_stable": null, "elastic_constants_GPa": null, "density_g_per_cm3": 4.77}, "structure": {"cell": {"a": 7.582, "b": 7.964, "c": 21.573}, "sites": [["Y", "8d", 0.246, 0, 0], ["Nb", "8e", 0.25, -0.0016, 0.25], ["Se", "8f", 0, 0.147, 0.1326], ["Se", "8f", 0, 0.1851, 0.4026], ["O", "8e", 0.25, 0.2729, 0.25], ["O", "8f", 0, 0.0138, 0.5655], ["O", "8f", 0, 0.0241, 0.2713], ["O", "8f", 0, 0.0753, 0.0581], ["O", "16g", 0.1759, 0.0295, 0.1581], ["O", "16g", 0.1753, 0.2469, 0.9459]], "relaxed_in": "r²SCAN", "starting_structure": "a calculated one from the Materials Cloud three-dimensional crystals database, as copied in the data set Massive Atomic Diversity"}, "ground_state": {"method": "r²SCAN", "program": "dft", "energy_above_hull_meV_per_atom": 0, "magnetic_order": "none"}, "notes_on_the_results": {"notes": ["Two cells with opposite strains lie on average 0.59 meV per atom lower than they would if their stress were linear in the strain, so the stresses give no reliable elastic constants. That happens where the structure is a shallow saddle at 0 K, so that a small strain of either sign tips its atoms off their places.", "A linear fit to the stresses all the same gives, in GPa, C₁₁ = 226, C₁₂ = 42.8, C₁₃ = 41.4, C₂₂ = 147, C₂₃ = 22.3, C₃₃ = 88.3, C₄₄ = 32.9, C₅₅ = 55.6, C₆₆ = 23.7 (atoms relaxed under strains of about 1%, x along a and y in the plane of a and b). Hill's mean of those gives a bulk modulus of 68.8 GPa and a shear modulus of 42.3 GPa. These numbers may be far off, and don't count as results."]}, "run_times": {"this_property": ["r²SCAN relaxation in a fixed cell for the elastic constants, 3 runs (48 atoms, 32 k-points): from 61 s (6 steps) to 74 s (8 steps) on 16 vCPUs (AMD EPYC), summing to 3.5 min.", "r²SCAN relaxation in a fixed cell for the elastic constants (48 atoms, 32 k-points, 7 steps): 3.5 min on 4 vCPUs (Intel Xeon 6975P-C).", "r²SCAN relaxation in a fixed cell for the elastic constants (48 atoms, 32 k-points, 8 steps): 2.2 min on 16 vCPUs (Intel Xeon).", "r²SCAN relaxation in a fixed cell for the elastic constants (48 atoms, 32 k-points, 8 steps): 6 s on one H100 GPU.", "r²SCAN relaxation in a fixed cell for the elastic constants (48 atoms, 32 k-points, 3 steps): 69 s on 4 vCPUs (Intel Xeon Platinum 8488C).", "Together these used 1.8 vCPU-hours and 6 s of an H100."]}}